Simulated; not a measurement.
{"formula": "KCuTeS3", "space_group": "Cmcm", "property": "effective masses", "method": {"name": "r²SCAN without spin–orbit coupling or phonons, as the bare bands' conductivity masses, averaged over each edge's carriers at 300 K", "program": "The DFT code and BoltzTraP2 26.3.1", "known_error": "Our tests don't cover masses that fail their checks, or that are from a gap under 0.1 eV."}, "notes": ["Carrier masses, by BoltzTraP2 on the DFT code's bands in r²SCAN without spin–orbit coupling, whose gap is 0.08 eV. They are averaged over the carriers in all of a band edge's valleys at 300 K, with one relaxation time. Below, k is in the reciprocal axes of the conventional cell. The figures in these notes are only a guide, and aren't given as values.", "Values are capped at 50 mₑ. A heavier mass is only rough, and the interpolation's noise can make it far too light.", "The remaining notes are on the crystal's structure and ground state.", "The ground state's two gaps alone don't show whether spin–orbit coupling has inverted the bands.", "r²SCAN puts Cu's and Ag's filled d levels too high, so such a compound's gap is typically 0.6 to 1.1 eV too narrow, and can close."], "caution": "Some of these results are doubtful; see the notes after them.", "structure": {"cell": {"a": 3.874, "b": 13.873, "c": 10.263}, "sites": [["K", "4c", 0, 0.2613, 0.25], ["Cu", "4c", 0, 0.5431, 0.25], ["Te", "4a", 0, 0, 0], ["S", "4c", 0, 0.944, 0.25], ["S", "8f", 0, 0.3726, 0.5541]], "relaxed_in": "r²SCAN", "starting_structure": "a calculated one from the Alexandria database"}, "values": {"electron_mass_mₑ": null, "hole_mass_mₑ": null}, "ground_state": {"method": "r²SCAN", "program": "dft", "energy_above_hull_meV_per_atom": 88, "magnetic_order": "none"}, "notes_on_the_results": {"notes": ["Electrons, whose edge lies at the zone-boundary point k = (0.5, 0.5, 0): 0.083 mₑ along c, 4.26 along a and 250 along b, with a harmonic mean of 0.25. Their density-of-states mass, with all bands and valleys, is 2.28 mₑ. At the edge's own wavevector, the next band lies 2.29 eV higher. Among the states within 0.1 eV of the edge, that vertical distance falls to about 0.47 eV.", "Holes, whose edge lies at the zone-boundary point k = (0, 1, 0): 0.57 mₑ along a, 2.87 along c and 250 along b, with a harmonic mean of 1.42. Their density-of-states mass, with all bands and valleys, is 3.46 mₑ. At the edge's own wavevector, the next band lies 0.16 eV lower. Among the states within 0.1 eV of the edge, that vertical distance falls to about 0.04 eV.", "With a gap under 0.1 eV the masses are unsure, since a slight error in the levels could close it, or change a light mass greatly."]}, "run_times": {"this_property": ["r²SCAN single point with band energies, 6 runs (12 atoms, 160 k-points): from 11 s (bands at 48 k-points) to 33 s (bands at 253 k-points) on 16 vCPUs (Intel Xeon), summing to 1.8 min.", "BoltzTraP2, band interpolation and Boltzmann transport (12 atoms, 6 bands, 726 irreducible k-points): 26 s on 4 vCPUs (AMD EPYC).", "Together these used 31 vCPU-minutes."]}}